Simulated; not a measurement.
{"formula": "SrYAuSe3", "space_group": "Cmcm", "property": "Bader charges", "method": {"name": "r²SCAN+rVV10, with Bader's analysis of the density", "program": "our DFT code", "known_error": "In our tests on over 100 crystals, our DFT code's and VASP's mean charges of an element differed by 0.01 e in the median, and by about 0.3 e at most, in perchlorates, where our DFT code's match a calculation with all the electrons."}, "notes": ["Sites are numbered by element in the order of the structure's list, and are given only where an element's atoms differ by 0.05 e or more.", "A Bader charge is not an oxidation state: in a salt it's usually smaller, and in an alloy it also counts how the atoms share the space.", "Our own script averages the atoms' charges, and gives any maximum of the density on a bond between two like atoms of a non-metal or metalloid to those atoms.", "The values leave out spin–orbit coupling.", "The remaining notes are on the crystal's structure and ground state.", "The gap in r²SCAN+rVV10 is typically 20 to 30% too narrow, by our tests."], "values": {"mean_charges_e": {"Sr": 1.53, "Y": 1.96, "Au": -0.28, "Se": -1.07}, "charges_of_unlike_sites_e": {"Se1": -1.02, "Se2": -1.09}, "mean_basin_volumes_Å3": {"Sr": 19.2, "Y": 14.9, "Au": 23.4, "Se": 30.8}}, "structure": {"cell": {"a": 4.124, "b": 13.713, "c": 10.616}, "sites": [["Sr", "4c", 0, 0.2426, 0.25], ["Y", "4a", 0, 0, 0], ["Au", "4c", 0, 0.5334, 0.25], ["Se", "4c", 0, 0.9109, 0.25], ["Se", "8f", 0, 0.3566, 0.5533]], "relaxed_in": "r²SCAN+rVV10", "starting_structure": "a calculated one from the Alexandria database"}, "ground_state": {"method": "r²SCAN+rVV10", "program": "our DFT code", "energy_above_hull_meV_per_atom": 50, "magnetic_order": "none"}, "run_times": {"this_property": ["Our DFT code, r²SCAN+rVV10 single point with Bader charges (12 atoms, 144 k-points): 32 s on 4 vCPUs (AMD EPYC)."]}}